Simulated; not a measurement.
{"formula": "Sr2P4O12·6H2O", "space_group": "P-1", "property": "band gap under pressure", "method": {"name": "r²SCAN, from cells of slightly less and more volume with the shape and atoms relaxed, at 0 K", "program": "dft", "known_error": "In our tests of r²SCAN on nine mostly stiff crystals without moments, the gap's dE/d ln V was on average 1.0 eV from the measured one and its dE/dP 7 meV per GPa, though a soft crystal's error per GPa can be many times that."}, "notes": ["The remaining notes are on the crystal's structure and ground state.", "A real form can lie above another if it is made at high pressure or temperature. DFT can also misrank two forms, as r²SCAN puts rutile above anatase, and hcp Co above bcc.", "The gap in r²SCAN is typically 20 to 30% too narrow, by our tests."], "caution": "The crystal's structure or ground state is in some doubt; see the notes after the results.", "values": {"gap_slope_with_pressure_meV_per_GPa": 82.0, "gap_slope_with_log_volume_eV": -3.4, "least_direct_gap_slope_with_log_volume_eV": -2.44, "hydrostatic_bulk_modulus_GPa": 41.4}, "structure": {"cell": {"a": 6.619, "b": 7.335, "c": 8.575, "alpha": 102.09, "beta": 109.91, "gamma": 95.34}, "sites": [["Sr", "2i", 0.096, 0.254, 0.1912], ["H", "2i", 0.2308, 0.5107, 0.7409], ["H", "2i", 0.2518, 0.4664, 0.913], ["H", "2i", 0.3411, 0.3264, 0.5716], ["H", "2i", 0.2824, 0.1441, 0.8973], ["H", "2i", 0.3432, 0.5317, 0.5556], ["H", "2i", 0.4772, 0.2958, 0.0415], ["P", "2i", 0.2593, 0.8037, 0.2608], ["P", "2i", 0.3435, 0.9077, 0.6263], ["O", "2i", 0.1393, 0.8974, 0.1274], ["O", "2i", 0.195, 0.9169, 0.7227], ["O", "2i", 0.2018, 0.8875, 0.4274], ["O", "2i", 0.2426, 0.5713, 0.8577], ["O", "2i", 0.2442, 0.4127, 0.5332], ["O", "2i", 0.2354, 0.5951, 0.2239], ["O", "2i", 0.3177, 0.2591, 0.9897], ["O", "2i", 0.4813, 0.1193, 0.6759], ["O", "2i", 0.4946, 0.7677, 0.6383]], "relaxed_in": "r²SCAN", "starting_structure": "a measured one from the Crystallography Open Database"}, "ground_state": {"method": "r²SCAN", "program": "dft", "energy_above_hull_meV_per_atom": 25, "band_gap_eV": 6.18, "magnetic_order": "none"}, "notes_on_the_results": {"notes": ["With 2% less and more volume (steps of 0.02 in ln V), and the shape and atoms relaxed, the pressure changes by +0.86 and −0.80 GPa, which is a bulk modulus of 41.4 GPa. Each 1% of volume changes a by 0.57%, b by 0.24% and c by 0.22%, and the angles too.", "The r²SCAN gap changes by +66 meV when squeezed and by −69 meV when stretched, so dE/d ln V is −3.40 eV and dE/dP is 82.0 meV per GPa.", "The least direct gap changes by +46 meV when squeezed and by −52 meV when stretched, so its dE/d ln V is −2.44 eV and its dE/dP is 59.0 meV per GPa.", "The remaining notes are on the crystal's structure and ground state.", "The crystal lies 25 meV per atom above another structure of this formula, one built by analogy with a form of CaH₆P₂O₉, in space group P-1 too but with its atoms arranged differently."]}, "run_times": {"this_property": ["r²SCAN relaxation in a fixed cell, 11 runs (36 atoms, 112 k-points): from 32 s (2 steps) to 85 s (8 steps) on 16 vCPUs (AMD EPYC), summing to 10 min.", "r²SCAN single point with band energies, 3 runs (36 atoms, 36 k-points, bands at 53 k-points): 14 to 17 s each on 16 vCPUs (AMD EPYC), summing to 48 s.", "Together these used 2.9 vCPU-hours."]}}